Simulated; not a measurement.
{"formula": "CuInS2", "space_group": "I-42d", "property": "sound speeds, the Debye temperature, and rough estimates of the thermal conductivity", "method": {"name": "Christoffel's equation for sound, starting from the crystal as relaxed in vdW-DF2", "program": "VASP 6.6.1", "run_in": "vdW-DF2", "by_quantity": ["Debye temperature, longitudinal speed of sound, transverse speed of sound: vdW-DF2, from the elastic constants"], "in_general": "The elastic constants, from strained cells in the ground state's own method, give the speeds and the Debye temperature. Cahill's model gives the conductivity of a glass, and Slack's formula a rough one for the crystal, with no scattering calculated and the anharmonicity guessed from Poisson's ratio. In our test on 51 measured crystals, with r²SCAN's elastic constants, Slack's was typically off by a factor of 2.6, either way. The ground state's own program gives the stresses. Our own scripts fit the elastic constants to them, and apply the published formulas."}, "structure": {"cell": {"a": 5.745, "c": 11.572}, "sites": [["Cu", "4a", 0, 0, 0], ["In", "4b", 0, 0, 0.5], ["S", "8d", 0.2242, 0.25, 0.125]], "relaxed_in": "vdW-DF2", "starting_structure": "a measured one from the Crystallography Open Database"}, "values": {"longitudinal_sound_speed_of_a_polycrystal_in_km/s": 4.36, "shear_sound_speed_of_a_polycrystal_in_km/s": 2.28, "Debye_mean_of_the_sound_speeds_in_km/s": 2.52, "highest_sound_speed_in_any_direction_in_km/s": 4.69, "lowest_sound_speed_in_any_direction_in_km/s": 1.74, "acoustic_impedance_of_a_polycrystal_in_MRayl": 18.4, "Debye_temperature_from_the_elastic_constants_in_K": 260, "least_lattice_thermal_conductivity_at_300_K_by_Cahill's_model_in_W/(m_K)": 0.57, "lattice_thermal_conductivity_at_300_K_by_Slack's_formula_in_W/(m_K)": null}, "notes_on_the_results": {"notes": ["Sound, from the elastic constants by VASP's vdW-DF2: in a polycrystal 4.36 km/s lengthwise and 2.28 in shear, from a bulk modulus of 51.1 GPa, a shear modulus of 21.9 GPa and a density of 4.22 g/cm³. Its acoustic impedance is 18.4 MRayl.", "The three waves' speeds in km/s are 4.01, 2.73 and 2.70 along a; 4.05, 2.73 and 2.73 along c. Over all directions they range from 1.74 to 4.69.", "Debye temperature: 260 K, from a mean speed of 2.52 km/s, which is over the single crystal's directions and weights the slowest waves most.", "Cahill's model gives 0.57 W/(m K) at 300 K for the conductivity that its lattice would have as a glass, which is roughly the least that it could have.", "In vdW-DF2 it is a metal, whose electrons carry and scatter heat, so Slack's estimate is left out."]}, "run_times": {"this_calculation": ["The learned potential PET-OMat, finite-difference Hessian to precondition DFT's relaxation, 4 runs (8 atoms): 10 to 11 s each on 4 vCPUs (AMD EPYC), summing to 42 s.", "VASP, vdW-DF2 relaxation in a fixed cell for the elastic constants, 4 runs (8 atoms, 12×12×12 k-mesh): from 14 min (3 steps) to 43 min (4 steps) on 16 vCPUs, summing to 1.9 h.", "Together these used 31 vCPU-hours."]}}